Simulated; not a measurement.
{"formula": "LaBi5", "space_group": "Cmmm", "property": "optical response and colour of a metal", "method": {"name": "r²SCAN+rVV10", "program": "dft", "known_error": "In our tests on 21 metals, its reflectance near 633 nm missed the measured one by 4 percentage points in the median, but by 19 to 28 in copper, TiN and AuAl₂, and in an earlier test by 38 in VN."}, "notes": ["The spectrum is that of independent particles, without local fields or spin–orbit coupling. The free electrons' damping isn't calculated, but taken as 0.1 eV. The transitions between bands are smeared by 0.1 eV, and their lifetimes, which would smooth peaks and dips, are left out.", "A reflectance is a flat surface's at normal incidence, and the colour is that of its mirror reflection in daylight. They and ε are means over polarisations. The film is free-standing and has that mean ε, and the sunlight is AM1.5G. The sphere is far smaller than the wavelength, and a value for a range is a mean over photon energy.", "r²SCAN+rVV10 misplaces the f levels of La, so the transitions from or to them are unreliable.", "The lowest plasmon is taken as the first energy at which ε₁ rises through zero with an ε₂ under 2, or under 5 if that zero is sharp. The strongest peak of energy loss can lie far higher. Over 8 eV ε₁ often grazes zero, so the plasmon can be many eV wide, and another zero could have counted. Its energy hasn't been tested against measurement."], "caution": "The crystal's structure or ground state is in some doubt; see the notes after the results.", "structure": {"cell": {"a": 4.894, "b": 16.353, "c": 4.679}, "sites": [["La", "2a", 0, 0, 0], ["Bi", "2c", 0.5, 0, 0.5], ["Bi", "4i", 0, 0.3483, 0], ["Bi", "4j", 0, 0.1795, 0.5]], "relaxed_in": "r²SCAN+rVV10", "starting_structure": "a calculated one from the Alexandria database"}, "values": {"unscreened_plasma_energy_of_free_electrons_eV": 5.28, "least_unscreened_plasma_energy_over_polarisations_eV": 4.73, "polarisation_of_plasmon_and_onset": "along a", "lowest_plasmon_eV": 14.42, "interband_onset_eV": null, "reflectance_percent": {"450 nm": 69, "550 nm": 70, "633 nm": 71, "650 nm": 71}, "permittivity_at_633_nm": {"ε1": -16, "ε2": 26}, "interband_ε2": {"0.5 eV": 90, "0.75 eV": 90, "1 eV": 66, "1.25 eV": 49, "1.5 eV": 38, "2 eV": 25, "3 eV": 13, "5 eV": 5.9}, "plasmonic_quality_−ε1/ε2_at_633_nm": 0.61, "colour_CIELAB": {"L*": 87, "a*": 0, "b*": 1, "C*": 1}, "sunlight_absorbed_by_an_opaque_piece_percent": 27, "daylight_through_a_10_nm_film_percent": 16, "width_of_hyperbolic_range_eV": 0.0, "absorption_of_a_small_sphere_in_water_um2_per_um3": {"400 to 700 nm": 11, "700 to 1350 nm": 2.8}, "mean_interband_ε2_from_800_to_2500_nm": 66}, "ground_state": {"method": "r²SCAN+rVV10", "program": "dft", "energy_above_hull_meV_per_atom": 91, "magnetic_order": "none"}, "notes_on_the_results": {"notes": ["The free electrons' plasma energy is 5.28 eV (5.7 along a, 4.7 along b and 5.4 along c). The plasmon is given for light polarised along a, where the crystal conducts best. With the transitions between bands, the lowest plasmon lies at 14.42 eV, where that polarisation's ε₁ rises through zero and ε₂, with the free electrons' part, is 0.50.", "For light polarised along a, the ε₂ of the transitions between bands is already over 1 at 0.3 eV, the lowest energy that is looked at, so no onset is given. A clear window, in which it stays under 1 just above the plasmon, is looked for only where the plasmon lies under 5 eV.", "At 633 nm, depending on the polarisation, it reflects 74% along a, 65% along b and 73% along c, a contrast of 8 points by the unrounded values.", "The absorption of a small sphere of it in water has no strong, clear peak between 0.5 and 5 eV, but rises to 77 μm² per μm³ by 5 eV. The sphere's plasmon needs ε₁ near −3.5 and a small ε₂.", "The remaining notes are on the crystal's structure and ground state.", "Learned potentials relaxed some other structures of this formula and put them higher, and DFT didn't calculate them, so one may still be lower.", "Spin–orbit coupling takes the ground state's density of states at the Fermi level from 0.51 to 0.67 per eV per atom. So large a change may come from a sharp peak, and is then unreliable."]}, "run_times": {"this_property": ["r²SCAN+rVV10 single point with independent-particle optics (6 atoms, 336 k-points, 168-point k-mesh for the optics, 107 bands, k·p interpolation between the k-points): 1.7 min on 4 vCPUs (Intel Xeon)."]}}